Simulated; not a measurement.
{"formula": "Rb4SnO4", "space_group": "P-1", "property": "Seebeck coefficient against doping and temperature", "of": {"carriers": "electrons"}, "method": {"name": "Boltzmann equation at a constant relaxation time, on HSE06's bands with spin–orbit coupling, as our own script fitted them to its levels and r²SCAN's", "program": "The DFT code and BoltzTraP2 26.3.1", "known_error": "In our only tests with gaps over 1 eV in r²SCAN, on three oxides and TiCoSb, whose gaps reach 2.2 eV, it fell short of all 14 measured coefficients, typically by a third. Our checks add no k-points between the lines that a note describes, so a value can occasionally be off by several times what they show, above all where many bands cross near an edge, as in a supercell."}, "notes": ["Each mass is that of one parabolic band with as many electrons and the same conductivity or Seebeck coefficient.", "The values without an axis are for grains of all orientations side by side. In so low a symmetry the axes are the conductivity's principal ones, which are found anew at each doping and temperature.", "While one sign of carrier conducts, the coefficient depends on how the relaxation time changes with energy, and not on its length. The second set of values has scattering in proportion to the density of states, which in doped crystals missed measurements by more, nearly always falling short, and sometimes had the wrong sign.", "The highest power factor is sought among the dopings of 10¹⁷ to 10²¹ per cm³ that give the coefficient the carriers' own sign, and leave the Fermi level within 0.5 eV of the gap.", "Doping only moves the Fermi level in the static crystal's bands, which is crude at 10²¹ per cm³. Phonon drag and polarons are left out, and whether the crystal can be so doped or so heated isn't calculated.", "The remaining notes are on the crystal's structure and ground state.", "The gap in r²SCAN is typically 20 to 30% too narrow, by our tests."], "caution": "Some of these results are doubtful; see the notes after them.", "structure": {"cell": {"a": 6.787, "b": 6.816, "c": 10.127, "alpha": 71.57, "beta": 79.09, "gamma": 66.5}, "sites": [["Rb", "2i", 0.2139, 0.4658, 0.1217], ["Rb", "2i", 0.2371, 0.2633, 0.5318], ["Rb", "2i", 0.2572, 0.9114, 0.3374], ["Rb", "2i", 0.278, 0.0065, 0.9426], ["Sn", "2i", 0.2747, 0.6564, 0.7475], ["O", "2i", 0.039, 0.7999, 0.8745], ["O", "2i", 0.1266, 0.6632, 0.5957], ["O", "2i", 0.4497, 0.3529, 0.8505], ["O", "2i", 0.4613, 0.8348, 0.6881]], "relaxed_in": "r²SCAN", "starting_structure": "a measured one from the Crystallography Open Database"}, "values": {"net_doping_per_cm3": [1e+18, 1e+19, 1e+20, 1e+21], "seebeck_coefficient_microvolt_per_K": {"300 K": [-380, -192, -58, null], "600 K": [-470, -276, -108, null], "900 K": [-524, -328, -148, null]}, "seebeck_coefficient_with_scattering_by_density_of_states_microvolt_per_K": {"300 K": [-335, -152, -36, null], "600 K": [-423, -230, -73, null], "900 K": [-474, -279, -105, null]}, "seebeck_coefficient_by_axis_microvolt_per_K": {"best conducting": {"300 K": [-380, -191, -58, null], "600 K": [-470, -276, -108, null], "900 K": [-524, -328, -148, null]}, "second": {"300 K": [-380, -192, -58, null], "600 K": [-470, -276, -108, null], "900 K": [-524, -327, -147, null]}, "third": {"300 K": [-380, -192, -58, null], "600 K": [-470, -276, -108, null], "900 K": [-524, -327, -147, null]}}, "conductivity_over_relaxation_time_1e18_per_ohm_m_s": {"300 K": [0.067, 0.66, 6.3, null], "600 K": [0.065, 0.65, 6.2, null], "900 K": [0.063, 0.63, 6.1, null]}, "conductivity_over_relaxation_time_by_axis_1e18_per_ohm_m_s": {"best conducting": {"300 K": [0.068, 0.68, 6.4, null], "600 K": [0.066, 0.66, 6.3, null], "900 K": [0.064, 0.64, 6.2, null]}, "second": {"300 K": [0.067, 0.66, 6.3, null], "600 K": [0.065, 0.65, 6.2, null], "900 K": [0.063, 0.63, 6.0, null]}, "third": {"300 K": [0.066, 0.65, 6.2, null], "600 K": [0.064, 0.63, 6.1, null], "900 K": [0.062, 0.62, 5.9, null]}}, "fermi_level_above_the_conduction_band_bottom_eV": {"300 K": [-0.05, 0.02, 0.18, null], "600 K": [-0.15, -0.02, 0.17, null], "900 K": [-0.28, -0.09, 0.15, null]}, "conductivity_mass_in_electron_masses": {"300 K": [0.42, 0.42, 0.45, null], "600 K": [0.43, 0.44, 0.46, null], "900 K": [0.45, 0.45, 0.47, null]}, "seebeck_mass_in_electron_masses": {"300 K": [0.41, 0.41, 0.42, null], "600 K": [0.42, 0.42, 0.43, null], "900 K": [0.42, 0.42, 0.43, null]}, "highest_power_factor_over_relaxation_time_1e10_W_per_m_K2_s": {"300 K": 2.7, "600 K": 7.4, "900 K": 13}, "doping_at_that_power_factor_per_cm3": {"300 K": 2e+19, "600 K": 7e+19, "900 K": 1e+20}, "seebeck_coefficient_at_that_power_factor_microvolt_per_K": {"300 K": -132, "600 K": -134, "900 K": -137}, "gap_of_these_bands_eV": 3.8}, "ground_state": {"method": "r²SCAN", "program": "dft", "energy_above_hull_meV_per_atom": 0, "magnetic_order": "none"}, "notes_on_the_results": {"notes": ["The bands are r²SCAN's, corrected by a fit to HSE06's own levels at 37 k-points. Near the edges the fit misses a point that is left out of it by about 6 meV, on average.", "The bands have a gap of 3.80 eV, against a gap of 2.82 eV in r²SCAN with spin–orbit coupling.", "Within 0.3 eV of their bottom, the conduction bands have minima at Γ (one valley).", "The sums count the calculated bands' states within 1.2 eV of the band edges, with BoltzTraP2's limit on the Fermi function's argument (fd._FD_XMAX) set to 60. For the second set, our script finds the mean squared velocity at each energy in bins of 0.005 meV, on up to eight randomly shifted k-meshes.", "BoltzTraP2 interpolated the bands from 482 k-points that symmetry leaves distinct, and misses further points near the edges by about 2 meV. The crystal's lattice planes lie up to 9.6 Å apart, so each k-point near a band edge was put on a line of 16 across the zone, at right angles to those planes. As a check, the sums were repeated with lines of half as many, and with a Fourier series that is smoother from one line to the next, each time with other random shifts. That changes the given tables of Seebeck coefficients and conductivities by 1% or less, with a coefficient's size taken as at least 86 μV/K and at most 500.", "A null Seebeck coefficient at one doping is where the Fermi level would lie over 0.5 eV beyond the gap, which wasn't calculated."]}, "run_times": {"this_property": ["r²SCAN+SOC single point with band energies, 4 runs (18 atoms, 24 k-points): from 13 s (bands at 7 k-points) to 51 s (bands at 83 k-points) on 16 vCPUs, summing to 2.2 min.", "Gaussian-process model of a hybrid's correction to the bands, 3 runs: 1 to 2 s each on 4 vCPUs (AMD EPYC), summing to 5 s.", "HSE06+SOC single point with band energies, 3 runs (18 atoms, 12 k-points, light settings): from 65 s (bands at 9 k-points) to 78 s (bands at 12 k-points) on 32 vCPUs (AMD EPYC), summing to 3.5 min.", "r²SCAN+SOC single point with band energies, 4 runs (18 atoms, 24 k-points): from 52 s (bands at 91 k-points) to 90 s (bands at 90 k-points) on 16 vCPUs (Intel Xeon), summing to 4.3 min.", "BoltzTraP2, band interpolation and Boltzmann transport, 3 runs (18 atoms, 18 bands): from 22 s to 30 s (both of those: 482 irreducible k-points) on 4 vCPUs, summing to 76 s.", "BoltzTraP2, band interpolation and search for valleys (18 atoms, 18 bands, 125 irreducible k-points): 5 s on 4 vCPUs (AMD EPYC).", "Together these used 3.7 vCPU-hours."]}}